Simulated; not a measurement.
{"formula": "CaRuF6", "space_group": "R-3", "property": "orbital make-up of the electronic states", "method": {"name": "r²SCAN, with Löwdin's projections of the states", "program": "our DFT code", "known_error": "In our tests on 61 crystals, our DFT code and VASP agreed within 0.05 eV on a centre and 1 point on a share nine times in ten, but another choice of orbitals often changes a share by 10 to 60% of itself, and typically moves a centre by 0.1 eV, or by 0.3 for an early metal's d and 0.7 for a metal's p."}, "notes": ["Our DFT code projects the states on free atoms' orbitals, made orthogonal by Löwdin's method, and our own script averages over energy, so counts and shares are approximate.", "A shell's centre is the mean energy of the middle 80% of its filled states, over all its element's atoms, and its marks are the means around their 10% and 90% points. Its count includes its share of the bonds, so a formally empty shell has one too.", "What a shell has below the lowest energy that is counted, as in the 2s bands of N, O and F, is left out, so its count can be short.", "Energies are from the valence-band top, and states are counted down to −12 eV. A shell may have gaps between its marks, so its centre is a mean and needn't be a level. Weight in a distant band can pull a mark far out, and the centre too.", "The shares of the highest filled and the lowest empty state are means over any states that are degenerate with them. Those within 0.3 eV can differ, since a flatter band nearby can outweigh that state.", "The rest of the states lies in shells that aren't named, such as most elements' outer s, or in no orbital, as between the atoms. Most metals' empty p shells aren't projected on, so their neighbours' counts and shares take in part of that weight.", "The empty d shell of Ca is projected on for the shares, and not for the counts.", "The d shell of Ca is wide enough to take in part of the neighbours' states, so its weight in the filled states can be too high.", "The remaining notes are on the crystal's structure and ground state.", "r²SCAN can choose the wrong magnetic order, or give one to a crystal that really has none."], "caution": "The crystal's structure or ground state is in some doubt; see the notes after the results.", "values": {"filled_shells": {"Ru 4d": {"electrons_per_atom": 5.5, "centre_eV": -4.15, "lower_mark_eV": -7.4, "upper_mark_eV": -0.3}, "F 2p": {"electrons_per_atom": 5.6, "centre_eV": -4.87, "lower_mark_eV": -6.8, "upper_mark_eV": -3.5}}, "shares_within_0.3_eV_of_the_valence_band_top_percent": {"Ru 4d": 72, "F 2p": 26, "Ca 3d": 1, "the rest": 2}, "shares_within_0.3_eV_of_the_conduction_band_bottom_percent": {"Ru 4d": 76, "F 2p": 22, "Ca 3d": 1, "the rest": 2}, "shares_of_the_highest_filled_state_percent": {"Ru 4d": 71, "F 2p": 28, "the rest": 2}, "shares_of_the_lowest_empty_state_percent": {"Ru 4d": 77, "F 2p": 19, "Ca 3d": 3, "the rest": 1}, "other_spins_edge_below_the_valence_band_top_eV": 0.73, "other_spins_edge_above_the_conduction_band_bottom_eV": 1.81, "top_and_bottom_have_opposite_spins": false}, "structure": {"cell": {"a": 5.289, "c": 14.831}, "sites": [["Ca", "3a", 0, 0, 0], ["Ru", "3b", 0, 0, 0.5], ["F", "18f", -0.0479, 0.3186, 0.9101]], "relaxed_in": "r²SCAN", "starting_structure": "a calculated one from the Open Quantum Materials Database"}, "ground_state": {"method": "r²SCAN", "program": "our DFT code", "energy_above_hull_meV_per_atom": 0, "magnetic_order": "ferromagnetic", "kind_of_order_is_decided_in_this_method": false}, "notes_on_the_results": {"notes": ["The remaining notes are on the crystal's structure and ground state.", "The magnetic order is undecided, since the lowest states are too close to rank with confidence.", "A distortion to a lower symmetry strains the crystal by up to 0.8% and shifts atoms by up to 0.03 Å, which is averaged out in the structure that is given.", "Without a U, the gap in r²SCAN of a compound with moments on an open d shell can be several times too narrow.", "The ground state leaves out spin–orbit coupling, which is strong on Ru, and can change or remove the moments, and with them the order and any gap."]}, "run_times": {"this_property": ["Our DFT code, r²SCAN single point with density of states, 2 runs (8 atoms, 294 k-points, 1,859-point k-mesh for the density of states, spin-polarised): 57 s each on 16 vCPUs (AMD EPYC).", "Of these, the runs added for the analysis of the shells (methods run: r²SCAN) used 15 vCPU-minutes.", "Of these, the runs added for the analysis of the band edges (methods run: r²SCAN) used 15 vCPU-minutes.", "A calculation may also rest on runs that weren't added for it."]}}